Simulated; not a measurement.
{"formula": "Cs4SnO4", "space_group": "P2_1/c", "property": "Bader charges", "method": {"name": "r²SCAN+rVV10, with Bader's analysis of the density", "program": "our DFT code", "known_error": "In our tests on over 100 crystals, our DFT code's and VASP's mean charges of an element differed by 0.01 e in the median, and by about 0.3 e at most, in perchlorates, where our DFT code's match a calculation with all the electrons."}, "notes": ["A Bader charge is not an oxidation state: in a salt it's usually smaller, and in an alloy it also counts how the atoms share the space.", "Our own script averages the atoms' charges, and gives any maximum of the density on a bond between two like atoms of a non-metal or metalloid to those atoms.", "The values leave out spin–orbit coupling.", "The remaining notes are on the crystal's structure and ground state.", "The gap in r²SCAN+rVV10 is typically 20 to 30% too narrow, by our tests."], "values": {"mean_charges_e": {"Cs": 0.81, "Sn": 2.23, "O": -1.37}, "mean_basin_volumes_Å3": {"Cs": 34.5, "Sn": 14.1, "O": 18.7}}, "structure": {"cell": {"a": 11.756, "b": 7.211, "c": 11.526, "beta": 111.82}, "sites": [["Cs", "4e", 0.068, 0.078, 0.2108], ["Cs", "4e", 0.1549, 0.6171, 0.0744], ["Cs", "4e", 0.3753, 0.6722, 0.8933], ["Cs", "4e", 0.4184, 0.1767, 0.7869], ["Sn", "4e", 0.2387, 0.1208, 0.9885], ["O", "4e", 0.0812, 0.2251, 0.9802], ["O", "4e", 0.2068, 0.5171, 0.3315], ["O", "4e", 0.3166, 0.5368, 0.6379], ["O", "4e", 0.3508, 0.1692, 0.5005]], "relaxed_in": "r²SCAN+rVV10", "starting_structure": "a measured one from the Crystallography Open Database"}, "ground_state": {"method": "r²SCAN+rVV10", "program": "our DFT code", "energy_above_hull_meV_per_atom": 0, "magnetic_order": "none"}, "notes_on_the_results": {"notes": ["The remaining notes are on the crystal's structure and ground state.", "An estimate puts this formula's other structure higher. It rests on a stored DFT result in our DFT code's r²SCAN, shifted by a fit to the scale of our DFT code's r²SCAN+rVV10. Only the shift depends on a structure that a learned potential relaxed."]}, "run_times": {"this_property": ["Our DFT code, r²SCAN+rVV10 single point with Bader charges (36 atoms, 48 k-points): 37 s on 16 vCPUs (AMD EPYC)."]}}